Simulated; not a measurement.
{"formula": "C4H12CoN2O6S2", "space_group": "P2_1/c", "property": "Bader charges", "method": {"name": "r²SCAN+rVV10, with Bader's analysis of the density", "program": "our DFT code", "known_error": "In our tests on over 100 crystals, our DFT code's and VASP's mean charges of an element differed by 0.01 e in the median, and by about 0.3 e at most, in perchlorates, where our DFT code's match a calculation with all the electrons."}, "notes": ["Sites are numbered by element in the order of the structure's list, and are given only where an element's atoms differ by 0.05 e or more.", "A Bader charge is not an oxidation state: in a salt it's usually smaller, and in an alloy it also counts how the atoms share the space.", "Our own script averages the atoms' charges, and gives any maximum of the density on a bond between two like atoms of a non-metal or metalloid to those atoms.", "The remaining notes are on the crystal's structure and ground state.", "Without a U, the gap in r²SCAN+rVV10 of a compound with moments on an open d shell can be several times too narrow.", "r²SCAN+rVV10 can choose the wrong magnetic order, or give one to a crystal that really has none."], "caution": "The crystal's structure or ground state is in some doubt; see the notes after the results.", "structure": {"cell": {"a": 5.053, "b": 8.111, "c": 11.978, "beta": 106.43}, "sites": [["N", "4e", 0.0769, 0.2458, 0.4944], ["H", "4e", 0.004, 0.2367, 0.7743], ["H", "4e", 0.1074, 0.6975, 0.0523], ["H", "4e", 0.1194, 0.1927, 0.5748], ["H", "4e", 0.2806, 0.0523, 0.432], ["H", "4e", 0.3197, 0.1806, 0.2633], ["H", "4e", 0.4876, 0.2243, 0.4926], ["Co", "2a", 0, 0, 0], ["C", "4e", 0.2254, 0.2434, 0.8165], ["C", "4e", 0.2843, 0.1868, 0.4385], ["O", "4e", 0.2454, 0.5617, 0.3894], ["O", "4e", 0.2608, 0.5092, 0.1899], ["O", "4e", 0.341, 0.5527, 0.6476], ["S", "4e", 0.3552, 0.0422, 0.8113]], "relaxed_in": "r²SCAN+rVV10", "starting_structure": "a measured one from the Crystallography Open Database"}, "values": {"mean_charges_e": {"N": -1.13, "H": 0.19, "Co": 1.42, "C": 0.1, "O": -1.41, "S": 3.32}, "charges_of_unlike_sites_e": {"H1": 0.1, "H2": 0.42, "H3": 0.42, "H4": 0.04, "H5": 0.1, "H6": 0.05, "C1": -0.16, "C2": 0.35}, "mean_basin_volumes_Å3": {"N": 12.3, "H": 5.0, "Co": 9.5, "C": 8.0, "O": 15.9, "S": 5.1}}, "ground_state": {"method": "r²SCAN+rVV10", "program": "our DFT code", "energy_above_hull_meV_per_atom": 177, "magnetic_order": "antiferromagnetic", "kind_of_order_is_decided_in_this_method": false}, "notes_on_the_results": {"notes": ["The remaining notes are on the crystal's structure and ground state.", "The magnetic order is undecided, since the lowest states are too close to rank with confidence."]}, "run_times": {"this_property": ["Our DFT code, r²SCAN+rVV10 single point with Bader charges (54 atoms, 84 k-points, spin-polarised): 2.5 min on 16 vCPUs (AMD EPYC)."]}}